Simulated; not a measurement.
{"material": "amorphous Ta₀.₆La₀.₄O₁.₈N₀.₂ on Si", "family": "amorphous insulators on silicon, germanium and other cubic channels", "design": {"channel": "Si", "host": "Ta", "guest": "La", "share": 0.4, "nitrogen": 0.1}, "what": "one cell of amorphous Ta₀.₆La₀.₄O₁.₈N₀.₂", "formula": "La13Ta19N6O58", "method": "Quenched from the melt with the learned potential PET-MAD, which also gave the vibrations, and relaxed with its cell in r²SCAN (our DFT code). The gap with vibrations is from one snapshot, so its difference from the gap at rest is noisy. A gap is at Γ. It passes over one filled level for every 20 anions, and up to as many empty ones that are spread over fewer than ten atoms. The optical permittivity is from r²SCAN in VASP.", "check_against_measurements": {"summary": "This method failed its check, against internal photoemission from one group on 12 channels and photoemission from seven groups on silicon. Between channels, a change in the insulator's conduction edge over the channel's valence edge was 0.68 eV off (root mean square), where 0.5 was allowed and predicting no change gives 0.70. A change of insulator was 0.69 eV off for electrons, against 0.64, and 0.87 for holes, against 0.92. Without silica, both were about twice as far off as predicting no change. Against internal photoemission, the conduction edges of insulators other than silica lay 0.5 eV too low on silicon, on average, and 0.5 eV too high on germanium. Barriers for holes were 0.7 eV too high on average, and Al₂O₃'s and HfO₂'s on silicon 0.9 to 2.3 eV too high. Nine of the alloy channels weren't compared, SiGe among them. The channel's gap, which the barrier for electrons subtracts, is unchecked, as are the density, the permittivity and the bonds.", "properties": {}}, "caveats": ["By our own rule, a cell is partly crystallised if its cations' strongest Bragg peak is over half a perfect crystal's. Glassy ones have 0.15 to 0.4 of it, and some lie between.", "The hybrid's gaps of these glasses can miss those of real films by about 2 eV either way. Silica's is 9.9 eV against a measured 8.9 (Afanas'ev and Stesmans, 2000)."], "quench_ps": 13.8, "partly_crystallised": false, "density_g_cm3": 6.983, "optical_permittivity_zz": 4.227, "gap_ev": {"r2scan": 3.699, "hse06": 4.617, "dielectric_dependent_pbe0": 5.264, "dielectric_dependent_pbe0_with_vibrations": 5.07}, "cations": {"La": {"anions_around": 7.308, "median_bond_angstrom": 2.487}, "Ta": {"anions_around": 5.421, "median_bond_angstrom": 1.966}}, "largest_force_left_ev_angstrom": 0.061, "structure_from_learned_potential": {"lattice_angstrom": [[11.43, 0.0, 0.0], [0.0, 11.43, 0.0], [0.0, 0.0, 11.43]], "sites_fractional": [["O", 0.7113, 0.6587, 0.8941], ["O", 0.7766, 0.4249, 0.279], ["La", 0.1755, 0.956, 0.3664], ["La", 0.3322, 0.883, 0.9215], ["O", 0.0354, 0.9231, 0.204], ["O", 0.1784, 0.6318, 0.7151], ["O", 0.9519, 0.0392, 0.8661], ["O", 0.2621, 0.8389, 0.6981], ["Ta", 0.8001, 0.288, 0.7793], ["La", 0.3238, 0.2924, 0.6343], ["O", 0.5298, 0.8002, 0.0255], ["Ta", 0.0611, 0.7781, 0.1382], ["O", 0.981, 0.7742, 0.5135], ["La", 0.7502, 0.7704, 0.0879], ["O", 0.718, 0.4252, 0.7548], ["O", 0.1287, 0.6124, 0.4991], ["La", 0.7434, 0.607, 0.6373], ["O", 0.9067, 0.5601, 0.7601], ["O", 0.6283, 0.6213, 0.4579], ["O", 0.1134, 0.9522, 0.5762], ["Ta", 0.7246, 0.0862, 0.6072], ["N", 0.7104, 0.1392, 0.7847], ["O", 0.9687, 0.5621, 0.9908], ["Ta", 0.7818, 0.3423, 0.4229], ["Ta", 0.5613, 0.7375, 0.849], ["O", 0.708, 0.0564, 0.4463], ["La", 0.5071, 0.1141, 0.4168], ["O", 0.9592, 0.2783, 0.7148], ["N", 0.6932, 0.2222, 0.1708], ["O", 0.1664, 0.1498, 0.3052], ["O", 0.8528, 0.4561, 0.5155], ["O", 0.7495, 0.9869, 0.1045], ["La", 0.9539, 0.4974, 0.1852], ["Ta", 0.5466, 0.0823, 0.808], ["Ta", 0.6194, 0.0872, 0.1113], ["O", 0.6202, 0.3163, 0.4407], ["O", 0.0713, 0.1542, 0.0826], ["Ta", 0.8739, 0.8889, 0.4791], ["O", 0.0915, 0.3661, 0.2505], ["O", 0.2195, 0.7972, 0.2422], ["Ta", 0.6584, 0.3902, 0.1381], ["Ta", 0.317, 0.5482, 0.7804], ["La", 0.4376, 0.823, 0.2082], ["Ta", 0.841, 0.5139, 0.9089], ["O", 0.2805, 0.2122, 0.9797], ["O", 0.9398, 0.8313, 0.0061], ["O", 0.1717, 0.1536, 0.6893], ["O", 0.5716, 0.3578, 0.9995], ["O", 0.7378, 0.8106, 0.549], ["O", 0.1707, 0.9908, 0.8549], ["N", 0.5196, 0.1165, 0.9758], ["O", 0.7918, 0.8493, 0.3388], ["O", 0.5158, 0.8726, 0.4061], ["O", 0.8654, 0.9961, 0.6173], ["Ta", 0.222, 0.6522, 0.3557], ["La", 0.909, 0.0963, 0.2129], ["O", 0.6202, 0.7332, 0.2437], ["O", 0.3848, 0.6615, 0.3328], ["Ta", 0.2159, 0.3228, 0.344], ["O", 0.1401, 0.3129, 0.4979], ["N", 0.4005, 0.6804, 0.8512], ["O", 0.319, 0.2751, 0.2067], ["O", 0.3619, 0.4362, 0.9005], ["O", 0.3797, 0.0277, 0.7718], ["O", 0.0241, 0.8101, 0.7437], ["O", 0.2919, 0.0058, 0.137], ["O", 0.5628, 0.9055, 0.8246], ["O", 0.3736, 0.2891, 0.4364], ["O", 0.9652, 0.0077, 0.3997], ["O", 0.1172, 0.6215, 0.2244], ["O", 0.3241, 0.0522, 0.5249], ["O", 0.7543, 0.5128, 0.0696], ["O", 0.5208, 0.0292, 0.2277], ["O", 0.8947, 0.2328, 0.3735], ["O", 0.3945, 0.4968, 0.6493], ["La", 0.4779, 0.4814, 0.4088], ["Ta", 0.2526, 0.0061, 0.665], ["O", 0.1526, 0.8069, 0.9947], ["O", 0.1948, 0.4043, 0.7511], ["N", 0.8656, 0.3438, 0.9229], ["Ta", 0.23, 0.1544, 0.1342], ["O", 0.9189, 0.7028, 0.1859], ["Ta", 0.1354, 0.7623, 0.6109], ["La", 0.0475, 0.4731, 0.6339], ["Ta", 0.0293, 0.8992, 0.8802], ["La", 0.0086, 0.158, 0.5455], ["N", 0.4686, 0.2418, 0.7843], ["O", 0.5384, 0.4481, 0.2224], ["O", 0.5587, 0.0706, 0.6222], ["O", 0.7897, 0.235, 0.5836], ["La", 0.0815, 0.2043, 0.8749], ["O", 0.2336, 0.7888, 0.4693], ["O", 0.2649, 0.4833, 0.3649], ["Ta", 0.6445, 0.7763, 0.4024], ["Ta", 0.4339, 0.2883, 0.9344], ["O", 0.5815, 0.6942, 0.696]]}, "structure_after_r2scan": {"lattice_angstrom": [[11.516, 0.133, 0.105], [0.133, 11.351, -0.038], [0.105, -0.038, 11.382]], "sites_fractional": [["O", 0.7093, 0.6599, 0.8925], ["O", 0.7761, 0.4236, 0.2776], ["La", 0.1722, 0.9547, 0.3586], ["La", 0.3315, 0.896, 0.9241], ["O", 0.0317, 0.9159, 0.2017], ["O", 0.1803, 0.634, 0.719], ["O", 0.9497, 0.0366, 0.8778], ["O", 0.2648, 0.8383, 0.6889], ["Ta", 0.7991, 0.2855, 0.7771], ["La", 0.3238, 0.2871, 0.6398], ["O", 0.5316, 0.8035, 0.0263], ["Ta", 0.0629, 0.7706, 0.1348], ["O", 0.985, 0.7748, 0.5089], ["La", 0.753, 0.7647, 0.0867], ["O", 0.7202, 0.4274, 0.7604], ["O", 0.1364, 0.612, 0.5026], ["La", 0.7483, 0.6143, 0.6428], ["O", 0.9073, 0.5567, 0.7643], ["O", 0.6345, 0.6198, 0.4604], ["O", 0.1141, 0.9545, 0.5714], ["Ta", 0.723, 0.089, 0.6043], ["N", 0.7051, 0.14, 0.7816], ["O", 0.9677, 0.5475, 0.9921], ["Ta", 0.7829, 0.346, 0.4253], ["Ta", 0.5576, 0.7399, 0.851], ["O", 0.7122, 0.0609, 0.4413], ["La", 0.5091, 0.1167, 0.4126], ["O", 0.9595, 0.277, 0.7139], ["N", 0.6886, 0.2194, 0.1719], ["O", 0.169, 0.1507, 0.3094], ["O", 0.8557, 0.4596, 0.5147], ["O", 0.746, 0.9831, 0.1011], ["La", 0.9575, 0.4916, 0.1883], ["Ta", 0.5405, 0.0887, 0.8061], ["Ta", 0.6163, 0.0862, 0.108], ["O", 0.623, 0.3216, 0.4479], ["O", 0.0664, 0.1564, 0.0887], ["Ta", 0.875, 0.8887, 0.4755], ["O", 0.1092, 0.3683, 0.2419], ["O", 0.2225, 0.7924, 0.2342], ["Ta", 0.6552, 0.3913, 0.1438], ["Ta", 0.3158, 0.5507, 0.7845], ["La", 0.4421, 0.8218, 0.2103], ["Ta", 0.8381, 0.5067, 0.9121], ["O", 0.274, 0.2157, 0.9812], ["O", 0.9424, 0.8199, 0.0029], ["O", 0.1682, 0.1534, 0.686], ["O", 0.564, 0.3616, 0.0085], ["O", 0.7395, 0.8124, 0.5481], ["O", 0.1677, 0.9896, 0.8503], ["N", 0.5134, 0.1178, 0.9754], ["O", 0.7934, 0.8462, 0.3363], ["O", 0.52, 0.8739, 0.4061], ["O", 0.8631, 0.9953, 0.6145], ["Ta", 0.2262, 0.6515, 0.3524], ["La", 0.8997, 0.0906, 0.2107], ["O", 0.6239, 0.7298, 0.2432], ["O", 0.388, 0.6607, 0.3325], ["Ta", 0.2248, 0.3229, 0.3453], ["O", 0.142, 0.3159, 0.4974], ["N", 0.399, 0.6833, 0.8536], ["O", 0.3278, 0.2643, 0.2086], ["O", 0.3537, 0.4432, 0.9121], ["O", 0.3749, 0.0388, 0.7653], ["O", 0.0237, 0.8112, 0.7384], ["O", 0.2865, 0.0037, 0.1309], ["O", 0.5519, 0.909, 0.8233], ["O", 0.3775, 0.2907, 0.4401], ["O", 0.9636, 0.008, 0.3966], ["O", 0.1181, 0.6184, 0.2251], ["O", 0.325, 0.0505, 0.5164], ["O", 0.7492, 0.5128, 0.0696], ["O", 0.5168, 0.0293, 0.2238], ["O", 0.8968, 0.2362, 0.3694], ["O", 0.3963, 0.4957, 0.6533], ["La", 0.4786, 0.486, 0.4249], ["Ta", 0.2532, 0.0055, 0.6567], ["O", 0.1535, 0.8061, 0.9903], ["O", 0.1969, 0.4039, 0.7542], ["N", 0.8626, 0.3348, 0.9236], ["Ta", 0.2258, 0.1555, 0.1358], ["O", 0.9208, 0.6957, 0.1843], ["Ta", 0.1373, 0.7623, 0.6078], ["La", 0.0513, 0.4728, 0.638], ["Ta", 0.0305, 0.8948, 0.8798], ["La", 0.0101, 0.1593, 0.5407], ["N", 0.4669, 0.2513, 0.7913], ["O", 0.5372, 0.4479, 0.2341], ["O", 0.5568, 0.0789, 0.6182], ["O", 0.7918, 0.237, 0.584], ["La", 0.0752, 0.2011, 0.8767], ["O", 0.2336, 0.7894, 0.4626], ["O", 0.2705, 0.4832, 0.3652], ["Ta", 0.6482, 0.7748, 0.4022], ["Ta", 0.4276, 0.2944, 0.9435], ["O", 0.5814, 0.6978, 0.6962]]}, "run_times": ["r²SCAN and HSE06 on the channel's crystal in our DFT code (8 atoms): 26 s on 16 vCPUs (Intel Xeon).", "melt, quench and vibrations of the glass with PET-MAD, 6 runs (96 atoms): 1,421 to 2,317 s each on 4 vCPUs (AMD EPYC).", "r²SCAN relaxation of the glass in our DFT code, 6 runs (96 atoms): 282 to 469 s each on 16 vCPUs (AMD EPYC, Intel Xeon).", "levels of the glass in our DFT code, once with HSE06 and twice with dielectric-dependent PBE0, 6 runs (96 atoms): 213 to 388 s each on 16 vCPUs (AMD EPYC).", "melt and quench of the insulator on the channel with PET-MAD, 10 runs (208 atoms): 756 to 1,163 s each on 16 vCPUs (AMD EPYC).", "r²SCAN relaxation of the stack in our DFT code, 10 runs (208 atoms): 144 to 258 s each on 16 vCPUs (AMD EPYC, Intel Xeon)."]}